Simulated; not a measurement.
{"formula": "AgCuF3", "space_group": "C2/c", "property": "magnetic ordering temperature, exchange couplings and magnons", "method": {"name": "r²SCAN+U (U = 3 eV on Cu) fit to collinear orders' energies, with a classical Monte Carlo", "program": "The DFT code and UppASD 6.0.2", "known_error": "Our tests had too few crystals with such spins to give its error."}, "notes": ["The couplings are from the energies of collinear orders, with the relaxed crystal held. 15 runs were made, in cells of up to 40 atoms. The k-meshes have 16 to 36 points.", "The Curie–Weiss temperature is much rougher than an ordering temperature, and can have the wrong sign where couplings compete.", "With the same couplings, quantum spins S would have mean-field and Curie–Weiss temperatures (S + 1)/S times as large as these classical ones.", "With a U the couplings and magnons may still be too strong. Classical spins order too low, which can hide that in the temperature.", "The remaining notes are on the crystal's structure and ground state.", "In our tests on five chlorides and bromides, the gap in r²SCAN with a U was up to 1.5 eV too narrow. We have tested no fluoride, whose gap may be several eV too narrow.", "r²SCAN+U can choose the wrong magnetic order, or give one to a crystal that really has none.", "Where Cu is beyond divalent, the gap and the moments can be false: r²SCAN with a U gave both to LaCuO₃, whose films are paramagnetic metals (Wang et al., arXiv:2504.07369, 2025).", "With a U, an order of the d orbitals can distort a crystal far more than it really does."], "values": {"neel_temperature_K": null}, "structure": {"cell": {"a": 9.427, "b": 5.764, "c": 5.698, "beta": 126.79}, "sites": [["Ag", "4e", 0, 0.2437, 0.25], ["Cu", "4c", 0.25, 0.25, 0], ["F", "4e", 0, 0.6538, 0.25], ["F", "8f", 0.1991, 0.0227, 0.1784]], "relaxed_in": "r²SCAN+U (U = 3 eV on Cu)", "starting_structure": "a calculated one from the Alexandria database"}, "ground_state": {"method": "r²SCAN+U", "program": "dft", "energy_above_hull_meV_per_atom": 1, "magnetic_order": "antiferromagnetic"}, "notes_on_the_results": {"notes": ["Without a U, this fit gave KCuF₃ five times its measured temperature, so with spins on Cu none of the figures below is given as a value.", "They are fitted to E = −Σ J e·e over pairs of unit vectors, so a positive J favours parallel spins. There are 7 couplings, out to 5.7 Å, which take in those of longer bonds. Of the couplings, 1 is too small to tell from none, and taken as none. The fit misses the energies by 0.02 meV per spin, where those energies span 18 meV per spin. The spins are Cu 1.0 μB, by the orders' net moments.", "The chief couplings in meV, each with the first atom's number of such neighbours and how their spins lie: Cu–Cu −6.88 (2 at 3.77 Å, opposed), +1.04 (4 at 4.05 Å, parallel), −0.41 (2 at 5.52 Å, opposed), +0.02 (2 at 5.52 Å, opposed), −0.60 (2 at 5.55 Å, opposed), −0.03 (2 at 5.70 Å, parallel).", "All of one atom's couplings add up to: Cu +19.8 meV. In such a sum each counts as positive where it favours this order. In the model, parallel spins lie 16 meV per spin above this order, with the structure held.", "In the model this order is stable against every small turn, so no spiral, canting or other order lies lower.", "In a classical Monte Carlo (UppASD) it orders at 47 K, against 77 K in mean field. The Curie–Weiss temperature is −45 K for these classical spins.", "Magnons, by UppASD's linear spin-wave theory without anisotropy: their band is 48 meV wide, and long waves travel at 18 km/s in the fastest direction and 8.3 in the slowest.", "The remaining notes are on the crystal's structure and ground state.", "The crystal's relaxation began in space group Imma with 10 atoms in the primitive cell, and didn't keep that symmetry."]}, "run_times": {"this_property": ["r²SCAN+U single point, 3 runs (20 atoms, 36 k-points, spin-polarised): 16 to 18 s each on 4 vCPUs (Intel Xeon), summing to 50 s.", "r²SCAN+U single point, 12 runs (spin-polarised): from 14 s (20 atoms, 36 k-points) to 35 s (40 atoms, 16 k-points) on 16 vCPUs (Intel Xeon), summing to 4.4 min.", "UppASD, classical Heisenberg Monte Carlo temperature scan with the model's ground state and spin waves (4 spins and 28 couplings per cell, supercells of some thousands of spins): 27 s on 16 vCPUs (AMD EPYC).", "Together these used 81 vCPU-minutes."]}}